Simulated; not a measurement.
{"property": "hyperfine couplings of a paramagnetic defect, as ESR and ENDOR would see them", "host": "rock-salt MgO", "formula": "MgO", "defect": "Li on a site of Mg next to a vacancy of Mg", "symbol": "Li_Mg–v_Mg", "charge": -1, "spin_S": "1", "method": "Every coupling is calculated by DFT, and not measured, in the plane-wave PAW program VASP 6.6.1 (a patched build), with the tensors as in Szász, Hornos, Marsman and Gali (Phys. Rev. B 88, 075202). Each is under its method's name: the screened hybrid HSE06; DD-PBE0, an unscreened hybrid with a share of 1/ε∞ = 0.333 of exact exchange (with ε∞ from r²SCAN in our DFT code); the meta-GGA r²SCAN; or the GGA PBEsol. With less exact exchange a trapped carrier tends to spread further. The cell has 160 sites, on r²SCAN's lattice from our DFT code, with the Γ point alone, a cutoff of 435 eV and the PAW files Li_sv_GW, Mg_pv and O. The starting structure and the spin came from an earlier search over sites, shapes and spins, in r²SCAN and HSE06 in our DFT code. HSE06 relaxed it at that spin, aiming at forces under 0.05 eV/Å. Each method was then made self-consistent at that one structure and spin, from HSE06's orbitals. The contact term includes VASP's perturbative term for the core's polarisation at O, which VASP finds with a GGA's potential in every method. It leaves out the frozen core's polarisation at Mg. No zero-field splitting is given, since this method can't give one for spins on heavier atoms or on separate anions. The calculation is scalar-relativistic, with no spin–orbit coupling, and so has no g shift and no orbital term. It has no vibrations either. Nuclear spins, moments and abundances are from EasySpin's table, after Stone (IAEA INDC(NDS)-0658 and 0650).", "lab_check": "For nuclei other than transition-metal guests' own, the method passed its check against 73 measured couplings of 45 centres: HSE06's median error in a coupling's size was 7%, with 65 within 30%. DD-PBE0's was 7%, r²SCAN's 10% and PBEsol's 19%. HSE06's median error in 16 measured quadrupole couplings' sizes was 8%, and 58 of 71 centres had the point group of their source's model. Signs weren't checked, and many of the measured values were read from abstracts or from others' tables. Another 8 measured centres have no finished calculation.", "known_error": "In tests in HSE06 on a few centres, the largest coupling of the atom with the most spin changed by up to 7% in a cell twice as large (5 centres, in SiC, AlN, Si₃N₄ and HfO₂), by up to 3% with a higher cutoff and finer grids (9 centres), and by under 1% when relaxed further (10). In the first two of those tests, weaker couplings changed by up to 11% and 6%. All of those were at the Γ point. For five more centres in smaller cells of InGaZnO₄, In₂O₃ and ZnO, three of them at a mean-value point, the higher cutoff and finer grids changed none by over 4%. In narrower gaps the spin reaches further, and the errors are larger: for Se⁺ in Si, in PBEsol, 512 sites on a mesh changed the nearest Si's coupling by about 20%, and a weaker one by over a factor of two. Each PAW file was tested on a few small radicals or free ions, against all-electron X2C in PySCF in the same functional, with the coupling's operator by our own code. Each isotope below has VASP's error in a for the worst test with s-like spin, and for the worst with pure p or d spin, whose a comes from polarisation alone, where there was such a test. Those errors are percentages of the all-electron HSE06 value, and a positive one lies on the side away from zero. With p or d spin, much of r²SCAN's and PBEsol's difference from HSE06 in a is this error in the core's treatment, so b and the atoms' spins compare the functionals more fairly. The field gradients weren't tested in that way. Quadrupole couplings of B, Zn, Ga, Ge and In may be somewhat off. Searching 61 defects again, with three times the random moves, found a lower state at 7 of their 183 stable charges (4%).", "definitions": "Couplings are for H = S·A·I, with the state's whole spin S, and include the sign of the isotope's magnetic moment. The isotropic part a is the contact term. The axial part b is half of the dipolar principal value of largest size, so an axial tensor has a + 2b along its axis and a − b across it. At g = 2, 28.0 MHz splits a line by 1 mT. Vzz is the electric field gradient's principal value of largest size, and η is |Vxx − Vyy|/|Vzz|. In the methods other than HSE06, b and Vzz are from the principal values whose axes lie nearest to HSE06's. An atom's spin is the net spin, in electrons, of all the space that is nearer to it than to any other atom, so a vacancy's is shared among its neighbours. The parts by angular momentum are those within its PAW sphere, which misses much of a diffuse orbital and can take in some of a neighbour's. Places are in Å from the defect's middle. They and the axes are in the Cartesian frame of the primitive cell below. A small v is a vacancy.", "notes": ["The quadrupole coupling of Li may be somewhat too large. "], "structure_in_HSE06": {"in_words": "One Li lies on a 6-fold site of Mg, with 6 O at 2.08 to 2.24 Å. A 6-fold site of Mg is empty, 3.07 Å from the Li.", "atoms_as_element_x_y_z_spin": ["Li -1.08 -1.09 0.00 -0.01", "O -1.00 -3.17 0.00 0.02", "O -3.17 -1.00 0.00 0.02", "O 1.13 -1.03 0.00 0.82", "O -1.04 1.15 0.00 0.82", "O -1.01 -1.01 -2.15 0.00", "O -1.01 -1.01 2.15 0.00", "O 1.07 1.07 -2.21 0.06", "O 1.07 1.07 2.22 0.06", "O 3.32 1.08 0.00 0.02", "O 1.08 3.33 0.00 0.02", "Mg -3.10 -3.10 0.00 0.00", "Mg 3.12 1.08 -2.03 0.00", "Mg 3.12 3.12 0.00 0.00", "Mg -1.02 -3.09 -2.08 0.00", "Mg 3.12 1.08 2.04 0.00", "Mg -3.08 -1.02 2.08 0.00", "Mg -3.09 -1.02 -2.08 0.00", "Mg 1.08 3.13 -2.04 0.00", "Mg 1.08 3.13 2.04 0.00", "Mg -1.02 -3.09 2.08 0.00"]}, "spin_on_all_atoms_by_element": {"HSE06": {"Li": -0.01, "Mg": -0.01, "O": 2.02}, "DD-PBE0": {"Li": -0.01, "Mg": -0.01, "O": 2.01}, "r²SCAN": {"Li": -0.01, "Mg": -0.02, "O": 2.03}, "PBEsol": {"Li": -0.01, "Mg": -0.01, "O": 2.02}}, "isotopes": {"⁷Li": {"I": "3/2", "γ/2π_MHz/T": 16.548, "Q_barn": -0.04, "natural_abundance_percent": 92.41, "tests_on_radicals": {"with s-like spin": {"all_electron_a_in_HSE06_MHz": 385, "VASP's_error_percent": {"HSE06": -5, "r²SCAN": -7, "PBEsol": -4}}}}, "¹⁷O": {"I": "5/2", "γ/2π_MHz/T": -5.774, "Q_barn": -0.0256, "natural_abundance_percent": 0.038, "tests_on_radicals": {"with s-like spin": {"all_electron_a_in_HSE06_MHz": -275, "VASP's_error_percent": {"HSE06": 3, "r²SCAN": 15, "PBEsol": 6}}, "with pure p spin": {"all_electron_a_in_HSE06_MHz": -58.8, "VASP's_error_percent": {"HSE06": 5, "r²SCAN": 69, "PBEsol": 19}}, "VASP's_error_in_b_in_HSE06_percent": 2}}, "²⁵Mg": {"I": "5/2", "γ/2π_MHz/T": -2.608, "Q_barn": 0.199, "natural_abundance_percent": 10.0, "tests_on_radicals": {"with s-like spin": {"all_electron_a_in_HSE06_MHz": -177, "VASP's_error_percent": {"HSE06": 0, "r²SCAN": -6, "PBEsol": 0}}, "VASP's_error_in_b_in_HSE06_percent": 1}}}, "about_the_shells": "No symmetry was imposed on the runs. The approximate point group has those of the crystal's operations that keep the nearby atoms within 0.07 Å (0.2 Å in a flexible network, if its bonds match), and the main spins and their couplings within 15%, in HSE06 or on a mesh if one was run. Spins and tensors are averaged over it, since the supercell and its k-point often have less symmetry than the defect. Where they split like nuclei by more than that, the group found is too low. A shell is the nuclei of one element that lie about as far from the defect's middle and whose principal values match within about 5% of the largest, by symmetry or by chance. Its values are their mean, and its place, neighbours and axis are those of one of them. Only the defect's own atoms, those with the most spin and the most strongly coupled are given, and none that lies nearly as close to the defect's image in the next cell. The values are for one frozen structure, whose spin can be gathered on fewer atoms than ESR finds. A real centre that hops or tunnels between like distortions shows their average, and one on another of the host's sites may differ.", "approximate_point_group": "C2v", "shells": [{"nucleus": "⁷Li", "count": 1, "role": "the defect's own", "place_Å": "-1.08 -1.09 0.00", "from_the_nearest_atom_with_the_most_spin_Å": 2.22, "neighbours": "6 O at 2.08 to 2.24 Å", "spin_on_each_atom": {"HSE06": -0.006, "DD-PBE0": -0.006, "r²SCAN": -0.007, "PBEsol": -0.006}, "spin_in_its_sphere_in_HSE06": {"p": -0.001}, "isotropic_a_MHz": {"HSE06": -1.28, "DD-PBE0": -1.32, "PBEsol": -1.43}, "axial_b_MHz": {"HSE06": -1.09, "DD-PBE0": -1.15, "r²SCAN": -0.93, "PBEsol": -0.76}, "principal_values_in_HSE06_MHz": [-3.46, -0.48, 0.1], "axis_of_b_in_HSE06": "0.00 0.00 1.00", "quadrupole_coupling_eQVzz/h_MHz": {"HSE06": 0.03, "DD-PBE0": 0.04, "r²SCAN": 0.02, "PBEsol": -0.01}}, {"nucleus": "¹⁷O", "count": 2, "role": "the one with the most spin in HSE06", "place_Å": "1.13 -1.03 0.00", "neighbours": "4 Mg at 2.10 to 2.20 Å and 1 Li at 2.22 Å", "spin_on_each_atom": {"HSE06": 0.819, "DD-PBE0": 0.868, "r²SCAN": 0.691, "PBEsol": 0.553}, "spin_in_its_sphere_in_HSE06": {"s": 0.012, "p": 0.646}, "isotropic_a_MHz": {"HSE06": -23.1, "DD-PBE0": -25.9, "r²SCAN": -42.9, "PBEsol": -13.2}, "core's_part_of_a_in_HSE06_MHz": 50.7, "axial_b_MHz": {"HSE06": -60.2, "DD-PBE0": -63.4, "r²SCAN": -51.2, "PBEsol": -36.8}, "principal_values_in_HSE06_MHz": [-144, 37.6, 36.6], "axis_of_b_in_HSE06": "-0.12 0.99 0.00", "quadrupole_coupling_eQVzz/h_MHz": {"HSE06": -15.5, "DD-PBE0": -16.5, "r²SCAN": -12.9, "PBEsol": -8.95}, "η_in_HSE06": 0.05}, {"nucleus": "¹⁷O", "count": 2, "place_Å": "1.07 1.07 -2.21", "from_the_nearest_atom_with_the_most_spin_Å": 3.06, "neighbours": "5 Mg at 2.02 to 2.07 Å", "spin_on_each_atom": {"HSE06": 0.062, "DD-PBE0": 0.043, "r²SCAN": 0.101, "PBEsol": 0.107}, "spin_in_its_sphere_in_HSE06": {"s": 0.002, "p": 0.056}, "isotropic_a_MHz": {"HSE06": -4.13, "DD-PBE0": -4.02, "r²SCAN": -6.81, "PBEsol": -2.46}, "core's_part_of_a_in_HSE06_MHz": 4.49, "axial_b_MHz": {"HSE06": -4.79, "DD-PBE0": -3.45, "r²SCAN": -7.4, "PBEsol": -6.93}, "principal_values_in_HSE06_MHz": [-13.7, 1.42, -0.1], "axis_of_b_in_HSE06": "-0.29 -0.29 0.91", "quadrupole_coupling_eQVzz/h_MHz": {"HSE06": 0.84, "DD-PBE0": 0.87, "r²SCAN": 0.91, "PBEsol": 1.08}, "η_in_HSE06": 0.73}, {"nucleus": "¹⁷O", "count": 2, "place_Å": "3.16 -3.10 0.00", "from_the_nearest_atom_with_the_most_spin_Å": 2.89, "neighbours": "6 Mg at 2.09 to 2.15 Å", "spin_on_each_atom": {"HSE06": 0.037, "DD-PBE0": 0.03, "r²SCAN": 0.045, "PBEsol": 0.051}, "spin_in_its_sphere_in_HSE06": {"s": 0.001, "p": 0.034}, "isotropic_a_MHz": {"HSE06": -2.23, "DD-PBE0": -2.5, "r²SCAN": -3.21, "PBEsol": -1.28}, "core's_part_of_a_in_HSE06_MHz": 2.73, "axial_b_MHz": {"HSE06": -3.39, "DD-PBE0": -2.89, "r²SCAN": -3.97, "PBEsol": -4.07}, "principal_values_in_HSE06_MHz": [-9.0, 1.17, 1.15], "axis_of_b_in_HSE06": "0.71 -0.71 0.00", "quadrupole_coupling_eQVzz/h_MHz": {"HSE06": -0.84, "DD-PBE0": -0.75, "r²SCAN": -0.88, "PBEsol": -0.84}, "η_in_HSE06": 0.55}, {"nucleus": "¹⁷O", "count": 4, "place_Å": "-3.11 1.09 -2.08", "from_the_nearest_atom_with_the_most_spin_Å": 2.93, "neighbours": "6 Mg at 2.08 to 2.14 Å", "spin_on_each_atom": {"HSE06": 0.021, "DD-PBE0": 0.018, "r²SCAN": 0.027, "PBEsol": 0.032}, "spin_in_its_sphere_in_HSE06": {"p": 0.02}, "isotropic_a_MHz": {"HSE06": -0.95, "DD-PBE0": -1.15, "r²SCAN": -1.51, "PBEsol": -0.41}, "core's_part_of_a_in_HSE06_MHz": 1.6, "axial_b_MHz": {"HSE06": -2.07, "DD-PBE0": -1.8, "r²SCAN": -2.41, "PBEsol": -2.43}, "principal_values_in_HSE06_MHz": [-5.09, 1.13, 1.1], "axis_of_b_in_HSE06": "0.71 0.01 0.70", "quadrupole_coupling_eQVzz/h_MHz": {"HSE06": -0.57, "DD-PBE0": -0.54, "r²SCAN": -0.57, "PBEsol": -0.52}, "η_in_HSE06": 0.68}, {"nucleus": "¹⁷O", "count": 2, "place_Å": "3.32 1.08 0.00", "from_the_nearest_atom_with_the_most_spin_Å": 3.04, "neighbours": "5 Mg at 1.99 to 2.06 Å", "spin_on_each_atom": {"HSE06": 0.018, "DD-PBE0": 0.013, "r²SCAN": 0.033, "PBEsol": 0.044}, "spin_in_its_sphere_in_HSE06": {"p": 0.017}, "isotropic_a_MHz": {"HSE06": -0.93, "DD-PBE0": -0.97, "r²SCAN": -1.87, "PBEsol": -0.79}, "core's_part_of_a_in_HSE06_MHz": 1.35, "axial_b_MHz": {"HSE06": -1.76, "DD-PBE0": -1.39, "r²SCAN": -2.68, "PBEsol": -3.23}, "principal_values_in_HSE06_MHz": [-4.45, 0.87, 0.78], "axis_of_b_in_HSE06": "0.82 0.57 0.00", "quadrupole_coupling_eQVzz/h_MHz": {"HSE06": 1.21, "DD-PBE0": 1.23, "r²SCAN": 1.06, "PBEsol": 1.15}, "η_in_HSE06": 0.24}, {"nucleus": "²⁵Mg", "count": 2, "place_Å": "1.05 -3.23 0.00", "from_the_nearest_atom_with_the_most_spin_Å": 2.2, "neighbours": "6 O at 2.02 to 2.20 Å", "spin_on_each_atom": {"HSE06": 0.011, "DD-PBE0": 0.013, "r²SCAN": 0.008, "PBEsol": 0.008}, "spin_in_its_sphere_in_HSE06": {"s": -0.002, "p": 0.002, "d": 0.003}, "isotropic_a_MHz": {"HSE06": 2.29, "DD-PBE0": 1.94, "r²SCAN": 2.11, "PBEsol": 1.4}, "axial_b_MHz": {"HSE06": -0.52, "DD-PBE0": -0.57, "r²SCAN": -0.43, "PBEsol": -0.32}, "principal_values_in_HSE06_MHz": [2.81, 2.8, 1.25], "axis_of_b_in_HSE06": "0.00 1.00 0.00", "quadrupole_coupling_eQVzz/h_MHz": {"HSE06": 6.31, "DD-PBE0": 7.03, "r²SCAN": 4.75, "PBEsol": 2.72}, "η_in_HSE06": 0.1}, {"nucleus": "²⁵Mg", "count": 2, "place_Å": "3.23 -0.95 0.00", "from_the_nearest_atom_with_the_most_spin_Å": 2.1, "neighbours": "6 O at 2.03 to 2.15 Å", "spin_on_each_atom": {"HSE06": -0.005, "DD-PBE0": -0.005, "r²SCAN": -0.005, "PBEsol": -0.003}, "spin_in_its_sphere_in_HSE06": {"s": -0.001, "p": -0.002, "d": -0.001}, "isotropic_a_MHz": {"HSE06": 1.26, "DD-PBE0": 1.24, "r²SCAN": 1.2, "PBEsol": 1.19}, "axial_b_MHz": {"HSE06": -0.14, "DD-PBE0": -0.15, "r²SCAN": -0.1, "PBEsol": -0.11}, "principal_values_in_HSE06_MHz": [1.42, 1.4, 0.98], "axis_of_b_in_HSE06": "1.00 -0.04 0.00", "quadrupole_coupling_eQVzz/h_MHz": {"HSE06": -2.41, "DD-PBE0": -2.64, "r²SCAN": -1.91, "PBEsol": -1.48}, "η_in_HSE06": 0.43}], "agreement_between_methods": {"about": "Each is against HSE06. The overlap is 1 − Σ|s − s′|/Σ(|s| + |s′|) over all atoms, and is 1 where their spins are the same. The counts and the mean are over the shells above that have a principal value of 5 MHz or more in HSE06, and the mean is of the changes' sizes, in the principal value whose axis lies nearest to that of HSE06's largest.", "DD-PBE0": {"overlap_of_the_atoms'_spins": 0.95, "shells_with_the_same_sign_of_a": "4 of 4", "same_strongest_shell": true, "mean_change_in_the_largest_principal_value_percent": 10}, "r²SCAN": {"overlap_of_the_atoms'_spins": 0.87, "shells_with_the_same_sign_of_a": "4 of 4", "same_strongest_shell": true, "mean_change_in_the_largest_principal_value_percent": 27}, "PBEsol": {"overlap_of_the_atoms'_spins": 0.74, "shells_with_the_same_sign_of_a": "4 of 4", "same_strongest_shell": true, "mean_change_in_the_largest_principal_value_percent": 17}}, "host_crystal": {"space_group": "Fm-3m", "primitive_cell_Å": ["2.1019 -2.1019 0.0000", "-2.1019 0.0000 -2.1019", "2.1019 2.1019 0.0000"], "supercell_matrix": [[1, 4, 5], [-1, -2, 3], [3, -2, -1]], "nearest_image_Å": 12.6}, "run_times": ["a rough start in PBEsol or PBEsol+U, an HSE06 relaxation, and the couplings in HSE06 and then in the three other methods, in VASP (159 atoms): 4,339 s on 16 vCPUs (AMD EPYC)."]}